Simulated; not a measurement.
{"formula": "SnCl2", "space_group": "Pnma", "property": "Bader charges", "method": {"name": "r²SCAN+rVV10, with Bader's analysis of the density", "program": "our DFT code", "known_error": "In our tests on over 100 crystals, our DFT code's and VASP's mean charges of an element differed by 0.01 e in the median, and by about 0.3 e at most, in perchlorates, where our DFT code's match a calculation with all the electrons."}, "notes": ["A Bader charge is not an oxidation state: in a salt it's usually smaller, and in an alloy it also counts how the atoms share the space.", "Our own script averages the atoms' charges, and gives any maximum of the density on a bond between two like atoms of a non-metal or metalloid to those atoms.", "The values leave out spin–orbit coupling.", "The remaining notes are on the crystal's structure and ground state.", "The gap of a halide in r²SCAN+rVV10 is typically 25 to 35% too narrow, by our tests."], "structure": {"cell": {"a": 7.827, "b": 4.316, "c": 9.304}, "sites": [["Sn", "4c", 0.2305, 0.25, 0.0708], ["Cl", "4c", 0.0226, 0.25, 0.8479], ["Cl", "4c", 0.143, 0.25, 0.4223]], "relaxed_in": "r²SCAN+rVV10", "starting_structure": "a measured one from the Crystallography Open Database"}, "values": {"mean_charges_e": {"Sn": 1.35, "Cl": -0.68}, "mean_basin_volumes_Å3": {"Sn": 22.7, "Cl": 27.9}}, "ground_state": {"method": "r²SCAN+rVV10", "program": "our DFT code", "energy_above_hull_meV_per_atom": 0, "magnetic_order": "none"}, "run_times": {"this_property": ["Our DFT code, r²SCAN+rVV10 single point with Bader charges (12 atoms, 126 k-points): 20 s on 4 vCPUs (AMD EPYC)."]}}